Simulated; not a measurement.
{"formula": "PbTiWO6", "space_group": "P-31c", "property": "refractive index and optical absorption", "method": {"name": "r²SCAN by independent particles, moved to HSE06's gap, without excitons, local fields, phonons or spin–orbit coupling", "program": "dft", "known_error": "In our tests on 54 crystals with direct gaps over 1.2 eV, it missed the refractive index measured below the gap by 3% on average, while Abbe numbers were about a quarter too high, and absorption near the edge was often only half the measured."}, "notes": ["If p, d or f levels of Pb and W form a band edge, spin–orbit coupling mixes them, which can brighten a weak or forbidden transition, though not one that parity forbids, and can shrink the spread between polarisations.", "The onsets share the error of HSE06's gap. In our tests on 25 oxides of early transition metals to which it gave 2 to 4 eV, HSE06 missed the measured gap, mostly an edge of absorption, by 0.4 eV on average, and was usually too wide.", "The remaining notes are on the crystal's structure and ground state.", "The gap in r²SCAN is typically 20 to 30% too narrow, by our tests.", "With spin–orbit coupling a gap in r²SCAN is usually too narrow, so it needn't be nearer the real one than the gap without."], "caution": "Some of these results are doubtful; see the notes after them.", "values": {"refractive_index_at_long_wavelengths": 2.29, "electronic_permittivity": 5.26, "refractive_index_at_589_nm": 2.39, "refractive_index_at_589_nm_by_polarisation": {"across c": 2.4, "along c": 2.37}, "birefringence_at_long_wavelengths": 0.035, "birefringence_at_589_nm": 0.031, "abbe_number": 17, "onset_of_direct_absorption_at_1_per_μm_eV": 3.72, "onset_above_band_gap_eV": 0.89, "onset_of_direct_absorption_at_10_per_μm_eV": 4.16, "direct_absorption_at_589_nm_per_μm": 0, "efficiency_of_an_ideal_solar_cell_0.5_μm_thick_by_direct_absorption_percent": 0.8}, "structure": {"cell": {"a": 5.179, "c": 10.664}, "sites": [["Pb", "2b", 0, 0, 0], ["Ti", "2c", "1/3", "2/3", 0.25], ["W", "2d", "2/3", "1/3", 0.25], ["O", "12i", 0.0055, 0.3887, 0.6486]], "relaxed_in": "r²SCAN", "starting_structure": "a calculated one from the Alexandria database"}, "ground_state": {"method": "r²SCAN", "program": "dft", "energy_above_hull_meV_per_atom": 32, "magnetic_order": "none"}, "notes_on_the_results": {"notes": ["Every transition is moved up by 0.91 eV, which makes the least direct gap 3.27 eV, as in HSE06. The band gap in HSE06 is 2.84 eV, and without phonons nothing is absorbed between the two.", "The transition across r²SCAN's least direct gap, at Γ, is forbidden or nearly so: its Kane energy 2|p|²/m is under 0.01 eV. The first transition at that point whose mean Kane energy is 1 eV or more lies 1.82 eV higher.", "Direct absorption that is under 1 per μm, but can still matter in a thick piece, begins at the least direct gap of 3.27 eV.", "Some polarisation reaches 1 per μm at 3.54 eV, and at 3.79 eV all of them do, a spread of 0.26 eV. By axis, it is first reached at 3.54 eV across c and 3.79 eV along c.", "Up to 10 eV, the mean ε₂, smoothed by 0.1 eV, has peaks of 9.1 at 5.3 eV, 8.8 at 6.0 eV and 6.3 at 7.5 eV.", "Sunlight (AM1.5G) offers 2.8 mA/cm² above the band gap of 2.84 eV, of which a film 500 nm thick on a mirror, with no reflection at its front, absorbs 0.4 by direct transitions. With only the radiative loss of a perfect absorber with that gap, a film's efficiency would be 0.8%. With so indirect a gap a real film also absorbs with a phonon's help, as silicon does, and could be far more efficient.", "Spin–orbit coupling, which is left out, narrows the least direct gap by 0.28 eV, and may move the onsets by as much."]}, "run_times": {"this_property": ["HSE06 single point with band energies (18 atoms, 48 k-points, bands at 2 k-points): 30 s on 16 vCPUs (Intel Xeon).", "r²SCAN single point with independent-particle optics (18 atoms, 75 k-points, 150 bands, k·p interpolation between the k-points): 69 s on 4 vCPUs (Intel Xeon).", "r²SCAN single point with independent-particle optics (18 atoms, 75 k-points, 1 k-point for the optics, 46 empty bands): 17 s on 4 vCPUs (Intel Xeon).", "Together these used 14 vCPU-minutes."]}}